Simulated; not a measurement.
{"formula": "CoB", "space_group": "Pnma", "property": "relaxed structure and ground state", "method": {"name": "revPBE+D3", "program": "dft", "in_general": "The crystal is relaxed with density functional theory in a plane-wave PAW code, using revPBE+D3, with spin. That is revPBE, a GGA functional, with the D3(BJ) correction for dispersion forces. DFT starts from a learned potential's guess (PET-MAD or PET-OMat) where that lies near the starting structure, and from the starting structure too where the guess goes far. A few collinear magnetic orders are tried wherever a moment survives, and the relaxation keeps the starting symmetry unless such an order lowers it. All this is at 0 K, for perfectly ordered crystals, without zero-point energy, spin–orbit coupling or a Hubbard U."}, "structure": {"cell": {"a": 5.079, "b": 3.029, "c": 3.878}, "sites": [["Co", "4c", 0.1763, 0.25, 0.1277], ["B", "4c", 0.0325, 0.25, 0.6254]], "relaxed_in": "revPBE+D3", "starting_structure": "a measured one from the Crystallography Open Database", "before_relaxation": {"space_group": "Pnma", "cell": {"a": 5.243, "b": 3.037, "c": 3.948}, "sites": [["Co", "4c", 0.18, 0.25, 0.125], ["B", "4c", 0.037, 0.25, 0.64]]}}, "values": {"volume_Å3_per_atom": 7.46, "density_g_per_cm3": 7.77, "formation_energy_eV_per_atom": -0.482, "band_gap_eV": 0.0, "magnetic_order": "none"}, "measured": ["Measured at an unlisted temperature: a = 5.243 Å, b = 3.037 Å and c = 3.948 Å (Wyckoff, Crystal Structures, volume 1, 1963; COD 9008945). The relaxed volume is 5.1% smaller. In the measured cell, the relaxed fractional coordinates put every atom within 0.07 Å of its measured place."], "notes_on_the_results": {"notes": ["Relaxed CoB: space group Pnma, 8 atoms in the primitive cell, 7.46 Å³ per atom, 7.77 g/cm³", "Neighbours: Co has 7 B (2 at 2.06, 3 at 2.08 and 2 at 2.12 Å) and 8 Co (2 at 2.55, 4 at 2.57 and 2 at 2.71 Å). B has 2 B at 1.83 Å (112° apart) and 7 Co (2 at 2.06, 3 at 2.08 and 2 at 2.12 Å).", "Formation energy: −0.482 eV per atom, from ferromagnetic hcp Co (space group P6_3/mmc) and α-rhombohedral B (space group R-3m).", "Magnetism: no moments. No lower state came from starting with parallel or opposed spins.", "Band gap (revPBE+D3): none, as the valence and conduction bands overlap, by at least 0.15 eV. The density of states at the Fermi level, averaged over about 0.1 eV, is 0.11 per eV per atom."]}, "run_times": {"this_calculation": ["revPBE+D3 single point, 10 runs (8 atoms): from 5 s (160 k-points, spin-polarised) to 12 s (540 k-points, spin-polarised, light settings) on 4 vCPUs (AMD EPYC), summing to 81 s.", "revPBE+D3 single point, 2 runs (16 atoms, spin-polarised, light settings): 4 s (288 k-points) and 5 s (280 k-points) on 16 vCPUs (AMD EPYC).", "revPBE+D3 relaxation (8 atoms, 600 k-points, 10 steps): 17 s on 4 vCPUs (AMD EPYC).", "revPBE+D3 single point with band energies, 3 runs (8 atoms, 756 k-points): from 6 s (bands at 14 k-points) to 11 s (bands at 550 k-points) on 4 vCPUs (AMD EPYC), summing to 23 s.", "revPBE+D3 single point with band energies, 2 runs (8 atoms, 756 k-points): 8 s (bands at 952 k-points) and 8 s (bands at 951 k-points) on 16 vCPUs.", "s-dftd3, D3 dispersion energies at several volumes (8 atoms): 1 s on 4 vCPUs (Intel Xeon).", "Together these used 15 vCPU-minutes."]}}